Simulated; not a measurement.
{"film": "amorphous GeS₂", "guest": "Hf", "method": "Plane-wave PAW DFT in our DFT code, at Γ, in fixed periodic cells with one added atom of the guest. Many starts were proposed by a learned potential, and r²SCAN found every structure here, with a cutoff of 330 eV, coarse grids and a held total spin. Energies are single points at those structures, with a free spin and the program's search for lower electronic states, in r²SCAN, r²SCAN+rVV10 and PBEsol at 570 eV, and in HSE06 and DD-PBE0 at 510 eV. (The cutoffs are smooth, and the program's warnings quote their upper ends, 10% higher.) Another method may prefer another site, spin or path than r²SCAN's. DD-PBE0 is PBE0 with 1/ε∞ of exact exchange, here 0.23. A full shell with a wide gap was tested for a magnetic state only in r²SCAN. There is no spin–orbit coupling, and no thermal or zero-point term. A cell's highest filled and lowest empty Kohn–Sham levels are given where they lie at the guest, shifted for its images, which can put them outside the gap.", "cells": "The film is modelled by 6 periodic cells, with no surface, which were chosen from 10 for a low energy and a wide gap. First a learned NEP potential quenched them from the melt at a median rate of about 0.5 K/ps under 0.3 GPa, and the learned PET-MAD-S 1.6 annealed those. r²SCAN, in an earlier build of our DFT code, then aged each by keeping whichever of over 100 local disturbances lowered it, and r²SCAN+rVV10 relaxed it to zero stress. This record uses 2 of them. ", "check_against_measurements": "We found no measured energy of solution or charge level to check these against. In As₂Se₃, cells with Cu, Ag or Au are stablest at −1 at mid-gap, while tracers of all three drift as about +1 in the real glass. In HSE06, +1 lies under 0.1 eV higher (4% of the gap or less). The guest's Bader charge is nearly the same at both, so the glass holds the two further electrons. Ten ions' bonds in silica, two silicate glasses and As₂Se₃ were a mean of 3.7% from those in X-ray absorption, and mostly too long, which missed our mark of 3%. The measured ions have compensating charges nearby, which these lack, and six are in a glass of another composition.", "known_errors": "Cells scatter by a median 0.14 eV, and in 10 trials another seed's first search moved the stablest energy by a mean of 0.15 eV (each about 6% of a typical one), and at worst by 0.65 eV. In cells four times as large, 9 energies at charge +1 moved by a mean of 0.02 eV (about 1%), 16 at +2 by 0.10 eV (2%), and 10 at higher charges by 0.25 eV (5%), and at worst by 0.53 eV. About a tenth of charged sites have a potential that is centred away from the guest, and can be further off. VASP's r²SCAN, at the same structures, differed from 21 energies of solution by a mean of 0.04 eV (1.5%). A search twice as hard found a site over 0.1 eV lower for 16 of 81 charges, and ended that much higher for 3. Real films have rarer and deeper sites, and other defects, than a few small cells do, and their density may differ.", "film_alone": {"atoms_in_a_cell": {"Ge": 34, "S": 68}, "density_g_per_cm3": 2.77, "r²SCAN_permittivity_at_Γ_as_a_median_of_three_cells": {"static": 6.29, "optical": 4.33}, "flaws_summed_over_these_cells": {"Ge with 2 bonds": 3, "Ge with 3 bonds": 2}}, "definitions": "An energy of solution is that of moving one atom from its own crystal (hcp Hf, relaxed in each semilocal method on a dense mesh), or from the vacuum, to the lowest site found in a cell. Any electrons go to or from the middle of that method's gap. A real contact sets another Fermi level, and each eV higher adds the charge × 1 eV, so a negative energy needn't mean that the metal dissolves. A charge is the whole cell's, and needn't be the guest's oxidation state. Its images are corrected by Kumagai and Oba's scheme. Charges from 0 to +4 were tried. A learned potential relaxed over 100 starts in a cell, in its voids and its bonds, and at each charge r²SCAN relaxed the lowest few and some others. The guest replaces no atom, so a slow reaction with the film could end lower. A charge has values only if r²SCAN leaves no loose electron, hole or spin in the film in at least half of the cells, though the film's own bonds may take up or give a pair of electrons. A level under 0 or over the gap lies in a band. Two of the film's atoms count as bonded up to 0.33 Å over their covalent radii's sum, unless both are Si, Ge, B or P and they share two or more N, O or C neighbours. A bond is listed as broken or made only if their distance also changes by over 0.5 Å, and a metal's contacts with metals, Si or Ge aren't listed.", "stablest_charge_at_mid-gap": {"r²SCAN": "0", "r²SCAN+rVV10": "0", "PBEsol": "0", "HSE06": "0", "DD-PBE0": "0"}, "its_mean_energy_of_solution_eV": {"from_its_crystal": {"r²SCAN": -4.05, "r²SCAN+rVV10": -4.11, "PBEsol": -3.77}, "from_the_free_atom": {"r²SCAN": -10.41, "r²SCAN+rVV10": -10.8, "PBEsol": -10.83, "HSE06": -10.03, "DD-PBE0": -10.04}}, "references'_moments_μB": {"the_free_atom": 2.0}, "methods_agree_on": {"the_stablest_charge": true, "the_sign_from_its_crystal": true, "the_sign_from_the_free_atom": true}, "by_charge": {"0": {"mean_from_its_crystal_eV": {"r²SCAN": -4.05, "r²SCAN+rVV10": -4.11, "PBEsol": -3.77}, "mean_from_the_free_atom_eV": {"r²SCAN": -10.41, "r²SCAN+rVV10": -10.8, "PBEsol": -10.83, "HSE06": -10.03, "DD-PBE0": -10.04}, "r²SCAN_lowest_sites": {"cell 1": {"from_its_crystal_eV": -4.62, "film's_bonds_changed": {"broken": {"Ge–S": 5, "S–S": 3}, "made": {"Ge–S": 7}}, "neighbours_Å": "S 2.42, S 2.45, S 2.56, S 2.56, S 2.61, S 3.14", "guest's_Bader_charge_e": 2.21, "cell's_moment_μB": 0, "highest_filled_level": {"share_on_the_guest": 0.01}, "atoms_within_3.6_Å_of_the_guest_xyz": "S 0.52 0.49 2.31; S -1.92 -1.51 -0.19; S -1.59 2.00 0.08; S 2.00 -1.59 0.07; S 1.73 1.30 -1.45; Ge -1.34 1.69 2.21; S 0.02 -1.07 -2.96; Ge -2.10 -1.14 -2.36"}, "cell 2": {"from_its_crystal_eV": -3.48, "film's_bonds_changed": {"broken": {"Ge–S": 2, "Ge–Ge": 1}, "made": {"Ge–Ge": 1, "Ge–S": 1}}, "neighbours_Å": "S 2.38, S 2.44, S 2.56, S 2.65, S 2.69, S 2.71, Ge 2.96", "guest's_Bader_charge_e": 2.2, "cell's_moment_μB": 0, "atoms_within_3.6_Å_of_the_guest_xyz": "S 1.21 0.41 -2.01; S 0.53 2.20 0.92; S -2.55 0.22 0.00; S 2.14 -1.40 0.66; S -0.52 -2.56 -0.63; S -0.68 -0.79 2.50; Ge 2.08 2.01 -0.66; Ge 0.39 -2.85 1.66"}}}, "+2": {"mean_from_its_crystal_eV": {"r²SCAN": -2.17, "r²SCAN+rVV10": -2.25, "PBEsol": -2.21}, "mean_from_the_free_atom_eV": {"r²SCAN": -8.53, "r²SCAN+rVV10": -8.93, "PBEsol": -9.27, "HSE06": -8.15, "DD-PBE0": -8.15}, "r²SCAN_lowest_sites": {"cell 1": {"from_its_crystal_eV": -2.07, "charge_correction_in_that_eV": 0.86, "film's_bonds_changed": {"broken": {"Ge–S": 2, "S–S": 2}, "made": {"Ge–S": 3, "S–S": 1}}, "neighbours_Å": "S 2.35, S 2.55, S 2.66, S 2.76, S 2.77, S 2.88, S 2.90", "guest's_Bader_charge_e": 2.2, "cell's_moment_μB": 0, "atoms_within_3.6_Å_of_the_guest_xyz": "S 1.99 -1.17 -0.48; S 0.18 0.82 2.41; S -1.21 -1.73 -1.62; S -0.51 -1.96 1.87; S -1.08 1.24 -2.23; S -2.75 0.50 0.67; S 1.69 2.30 -0.49; Ge -1.68 1.95 2.08; Ge 1.02 -2.56 -2.05"}, "cell 2": {"from_its_crystal_eV": -2.26, "charge_correction_in_that_eV": 0.74, "film's_bonds_changed": {"broken": {"Ge–S": 3}, "made": {"Ge–Ge": 1, "Ge–S": 2}}, "neighbours_Å": "S 2.40, S 2.45, S 2.46, S 2.47, S 2.76", "guest's_Bader_charge_e": 2.2, "cell's_moment_μB": 0, "atoms_within_3.6_Å_of_the_guest_xyz": "S 0.17 -2.37 -0.31; S -1.88 0.30 -1.54; S -0.70 -0.58 2.29; S 2.03 0.81 -1.16; S -0.65 2.55 0.83; Ge -1.98 2.43 -1.03; Ge -2.99 -0.83 1.64"}}}, "+3": {"mean_from_its_crystal_eV": {"r²SCAN": -0.58, "r²SCAN+rVV10": -0.68, "PBEsol": -0.77}, "mean_from_the_free_atom_eV": {"r²SCAN": -6.94, "r²SCAN+rVV10": -7.36, "PBEsol": -7.83, "HSE06": -6.56, "DD-PBE0": -6.57}, "r²SCAN_lowest_sites": {"cell 1": {"from_its_crystal_eV": 0.01, "charge_correction_in_that_eV": 1.65, "film's_bonds_changed": {"broken": {"Ge–S": 2, "S–S": 1}, "made": {"Ge–S": 2}}, "neighbours_Å": "S 2.49, S 2.50, S 2.59, S 2.61, S 2.66, S 2.71, S 2.87", "guest's_Bader_charge_e": 2.21, "cell's_moment_μB": 1.0, "guest's_Hirshfeld_moment_μB": 0.01, "lowest_empty_level": {"share_on_the_guest": 0.01}, "atoms_within_3.6_Å_of_the_guest_xyz": "S 0.51 0.11 2.43; S 2.04 -0.56 1.33; S 0.11 -2.45 -0.83; S -1.05 2.38 0.23; S -2.55 -0.48 0.59; S 1.75 1.79 -1.06; S -1.09 0.44 -2.62; Ge 0.99 3.22 0.58"}, "cell 2": {"from_its_crystal_eV": -1.16, "charge_correction_in_that_eV": 1.31, "film's_bonds_changed": {"broken": {"Ge–S": 4}, "made": {"Ge–S": 2}}, "neighbours_Å": "S 2.40, S 2.41, S 2.52, S 2.52, S 2.66", "guest's_Bader_charge_e": 2.2, "cell's_moment_μB": 1.0, "atoms_within_3.6_Å_of_the_guest_xyz": "S 1.21 -2.06 -0.16; S 1.01 1.67 1.41; S 0.17 1.59 -1.94; S -2.26 -0.52 -0.99; S -1.11 -0.89 2.25; Ge 0.99 2.98 -0.36; Ge 0.51 -2.56 1.89; Ge -2.94 -1.40 0.96"}}}, "+4": {"mean_from_its_crystal_eV": {"r²SCAN": 0.97, "r²SCAN+rVV10": 0.89, "PBEsol": 0.65}, "mean_from_the_free_atom_eV": {"r²SCAN": -5.39, "r²SCAN+rVV10": -5.79, "PBEsol": -6.42, "HSE06": -5.14, "DD-PBE0": -5.14}, "r²SCAN_lowest_sites": {"cell 1": {"from_its_crystal_eV": 1.33, "charge_correction_in_that_eV": 2.77, "film's_bonds_changed": {"broken": {"Ge–S": 1, "S–S": 1}, "made": {"Ge–S": 1}}, "neighbours_Å": "S 2.43, S 2.54, S 2.63, S 2.66, S 2.70, S 2.72, S 2.82", "guest's_Bader_charge_e": 2.22, "cell's_moment_μB": 0, "lowest_empty_level": {"share_on_the_guest": 0.35}, "atoms_within_3.6_Å_of_the_guest_xyz": "S -1.24 -2.03 0.50; S 1.38 0.56 -2.06; S -0.35 -2.24 -1.34; S 2.31 -0.75 1.08; S -1.96 1.31 -1.30; S 0.40 2.62 0.62; S -0.64 -0.25 2.74; Ge -0.45 1.11 -3.09; Ge 1.13 -1.68 2.78"}, "cell 2": {"from_its_crystal_eV": 0.62, "charge_correction_in_that_eV": 2.48, "film's_bonds_changed": {"broken": {"Ge–S": 4}, "made": {"Ge–S": 3}}, "neighbours_Å": "S 2.37, S 2.43, S 2.52, S 2.57, S 2.60", "guest's_Bader_charge_e": 2.2, "cell's_moment_μB": 0, "atoms_within_3.6_Å_of_the_guest_xyz": "S 1.32 -1.96 -0.11; S 1.23 1.56 1.40; S -0.08 1.60 -1.95; S -2.10 -0.95 -1.14; S -1.21 -0.82 2.15; Ge 0.45 -2.50 1.88; Ge -2.16 0.99 -2.42; Ge -3.05 -1.41 0.88"}}}}, "charges_with_no_value": {"+1": "In r²SCAN a hole lies in the film, or in a new bond between its anions, in most or all of the cells."}, "doubts": ["Some of these results are doubtful; see the notes after them."], "notes_on_the_results": {"doubts": ["No lower charge than the stablest was tried.", "At charge 0 in cell 1, the guest binds to or undoes a flaw of the cell's own (Ge with 2 bonds), which may hold some of the charge, and may be rarer in a real film.", "At charge 0, the cells' sites rank quite differently in PBEsol than in r²SCAN, so the mean there is probably too high, and its levels unsure.", "At charge +2 in cell 1, the guest binds to or undoes a flaw of the cell's own (Ge with 2 bonds), which may hold some of the charge, and may be rarer in a real film.", "At charge +2 in cell 2, the guest binds to or undoes a flaw of the cell's own (Ge with 3 bonds), which may hold some of the charge, and may be rarer in a real film.", "At charge +3 in cell 1, the guest binds to or undoes a flaw of the cell's own (Ge with 2 bonds), which may hold some of the charge, and may be rarer in a real film.", "At charge +3 in cell 2, in r²SCAN, r²SCAN+rVV10, PBEsol, HSE06 and DD-PBE0, a hole lies in the film, or in a new bond between its anions.", "At charge +3 in cell 2, the guest binds to or undoes a flaw of the cell's own (Ge with 3 bonds), which may hold some of the charge, and may be rarer in a real film.", "At charge +4 in cell 1, the guest binds to or undoes a flaw of the cell's own (Ge with 2 bonds), which may hold some of the charge, and may be rarer in a real film.", "At charge +4 in cell 2, the guest binds to or undoes a flaw of the cell's own (Ge with 3 bonds), which may hold some of the charge, and may be rarer in a real film."]}, "run_times": ["the guest's starting places, by geometry alone, 2 runs: 9 s each on 4 vCPUs (AMD EPYC 9755).", "relaxations with a learned potential, and not DFT, 20 runs (103 atoms): 2 to 36 s each on one shared H100.", "relaxations at each charge, in r²SCAN at the searches' cutoff, in our DFT code, 2 runs (103 atoms): 158 to 220 s each on one H100.", "single points in r²SCAN, then r²SCAN+rVV10, then PBEsol, with the search for lower states, in our DFT code, 10 runs (102 to 103 atoms): 80 to 783 s each on 8 vCPUs (AMD EPYC, AMD EPYC 9755).", "single points in HSE06, then DD-PBE0, with the search for lower states, in our DFT code, 2 runs (102 atoms): 15 to 22 s each on one H200.", "relaxations at each charge, in r²SCAN at the searches' cutoff, in our DFT code (103 atoms): 1,482 s on 4 vCPUs (AMD EPYC 9755).", "relaxations of the film with the guest taken out, in r²SCAN at the searches' cutoff, in our DFT code, 2 runs (102 atoms): 1,521 to 1,996 s each on 4 vCPUs (AMD EPYC 9755).", "single points in r²SCAN, with the search for lower states, in our DFT code, 2 runs (102 atoms): 373 to 395 s each on 8 vCPUs (AMD EPYC 9755).", "single points in HSE06, then DD-PBE0, with the search for lower states, in our DFT code, 8 runs (103 atoms): 20 to 68 s each on one H100.", "the free atom in r²SCAN, in our DFT code (1 atoms): 132 s on 8 vCPUs (AMD EPYC).", "the free atom in r²SCAN+rVV10, in our DFT code (1 atoms): 177 s on 8 vCPUs (AMD EPYC).", "the free atom in PBEsol, in our DFT code (1 atoms): 54 s on 8 vCPUs (AMD EPYC).", "the free atom in HSE06, in our DFT code (1 atoms): 108 s on 8 vCPUs (AMD EPYC).", "the free atom in DD-PBE0, in our DFT code (1 atoms): 129 s on 8 vCPUs (AMD EPYC 9755).", "the guest's own crystal, relaxed in r²SCAN, in our DFT code (2 atoms): 23 s on 8 vCPUs (AMD EPYC).", "the guest's own crystal, relaxed in r²SCAN+rVV10, in our DFT code (2 atoms): 26 s on 8 vCPUs (AMD EPYC).", "the guest's own crystal, relaxed in PBEsol, in our DFT code (2 atoms): 13 s on 8 vCPUs (AMD EPYC)."]}